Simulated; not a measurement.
{"formula": "Ti3Ni4Zn", "space_group": "R-3m", "property": "plasma frequency and Fermi velocity", "method": {"name": "r²SCAN", "program": "The DFT code and BoltzTraP2 26.3.1", "known_error": "In our tests on 28 metals, its plasma frequencies missed the measured ones by 13% in the median and were mostly too high, most of all in the magnets Fe and FeSn, at 1.7 and 2.6 times the measured."}, "notes": ["BoltzTraP2 interpolated the bands from 1513 irreducible k-points. The sums over the Fermi surface are at 300 K, without spin–orbit coupling. The plasma frequency is Drude's, unscreened. All electrons are taken to have one mean free path λ, which isn't calculated. Correlations that make electrons heavier are left out."], "values": {"plasma_frequency_eV": 3.24, "rms_fermi_velocity_1e5_m_per_s": 2.53, "resistivity_times_mean_free_path_1e-16_ohm_m2": 12.9, "lowest_plasma_frequency_eV": 3.0, "highest_plasma_frequency_eV": 3.36, "resistivity_times_mean_free_path_along_best_axis_1e-16_ohm_m2": 12.1, "resistivity_times_mean_free_path_along_worst_axis_1e-16_ohm_m2": 14.9}, "structure": {"cell": {"a": 4.17, "c": 20.576}, "sites": [["Ti", "3a", 0, 0, 0], ["Ti", "6c", 0, 0, 0.2442], ["Ni", "6c", 0, 0, 0.1205], ["Ni", "6c", 0, 0, 0.3676], ["Zn", "3b", 0, 0, 0.5]], "relaxed_in": "r²SCAN", "starting_structure": "a calculated one from the Alexandria database"}, "ground_state": {"method": "r²SCAN", "program": "dft", "energy_above_hull_meV_per_atom": 30, "magnetic_order": "none"}, "notes_on_the_results": {"notes": ["The plasma frequency is 3.36 eV in the ab plane and 3.00 along c, with a root mean square of 3.24. On their own k-mesh, these sums have 0.81 states per eV and atom at the Fermi level.", "The resistivity times λ is 12.1 × 10⁻¹⁶ Ω m² in the ab plane and 14.9 along c, with a harmonic mean of 12.9."]}, "run_times": {"this_property": ["r²SCAN single point with band energies, 2 runs (8 atoms, 500 k-points): 16 s (bands at 98 k-points) and 25 s (bands at 213 k-points) on 4 vCPUs (AMD EPYC).", "r²SCAN single point with band energies, 6 runs (8 atoms, 500 k-points): from 10 s to 13 s (both of those: bands at 320 k-points) on 16 vCPUs (AMD EPYC), summing to 68 s.", "BoltzTraP2, band interpolation and Boltzmann transport, 4 runs (8 atoms, 6 bands): from 4 s (98 irreducible k-points) to 13 s (1,513 irreducible k-points) on 4 vCPUs (Intel Xeon), summing to 25 s.", "Together these used 23 vCPU-minutes."]}}